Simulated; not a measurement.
{"formula": "RbNd2CuS4", "space_group": "Cmcm", "property": "electronic permittivity and Born charges", "method": {"name": "HSE06 perturbation theory, with the ions held, on the structure from r²SCAN", "program": "our DFT code", "known_error": "In our tests of HSE06 on 19 crystals without moments, the electronic permittivity was typically 2% from the measured one, and at worst 35% too low, but no tested crystal had 4f in the core."}, "notes": ["The indices and the reflectance, at normal incidence, hold well below the gap and above the vibrations, and the polarisability is by Clausius and Mossotti's relation. A single permittivity is a mean over directions, and the single index and the reflectance follow from the mean electronic permittivity. The principal indices are listed lowest first, and the birefringence is their spread.", "Tensors have x along a and y in the plane of a and b, and a Born tensor is that of the atom at its site's listed position, with a row for each direction of the field. An element's sites are numbered in the structure's order.", "The structure's stability wasn't tested in HSE06.", "The remaining notes are on the crystal's structure and ground state.", "Nd is calculated as trivalent, with its 4f electrons held in the core, so their moment and levels are left out. Its PAW file is pslibrary's, regenerated with an added f projector that was set by agreement with VASP.", "r²SCAN puts Cu's and Ag's filled d levels too high, so such a compound's gap is typically 0.6 to 1.1 eV too narrow, and can close."], "caution": "Some of these results are doubtful; see the notes after them.", "values": {"electronic_permittivity": 5.44, "refractive_index": 2.33, "principal_refractive_indices": [2.219, 2.367, 2.409], "birefringence": 0.191, "reflectance_below_the_gap": 0.16, "electronic_polarisability_Å3_per_formula_unit": 28.9, "electronic_permittivity_tensor": [[5.6, 0, 0], [0, 4.92, 0], [0, 0, 5.81]], "born_charges_e": [{"site": "Rb", "mean": 1.29, "tensor": [[1.12, 0, 0], [0, 1.56, 0], [0, 0, 1.18]]}, {"site": "Nd", "mean": 4.06, "tensor": [[4.33, 0, 0], [0, 3.53, 0.01], [0, 0.31, 4.32]]}, {"site": "Cu", "mean": 0.48, "tensor": [[0.68, 0, 0], [0, 0.44, 0], [0, 0, 0.33]]}, {"site": "S1", "mean": -2.82, "tensor": [[-3.57, 0, 0], [0, -3.17, 0.91], [0, 0.86, -1.71]]}, {"site": "S2", "mean": -2.29, "tensor": [[-1.81, 0, 0], [0, -1.45, 0], [0, 0, -3.6]]}, {"site": "S3", "mean": -2.39, "tensor": [[-2.54, 0, 0], [0, -2.22, 0.36], [0, 0.55, -2.43]]}]}, "structure": {"cell": {"a": 4.088, "b": 14.112, "c": 14.05}, "sites": [["Rb", "4c", 0, 0.1054, 0.25], ["Nd", "8f", 0, 0.3653, 0.0612], ["Cu", "4c", 0, 0.8347, 0.25], ["S", "4a", 0, 0, 0], ["S", "4c", 0, 0.4234, 0.25], ["S", "8f", 0, 0.2606, 0.6135]], "relaxed_in": "r²SCAN", "starting_structure": "a measured one from the Crystallography Open Database"}, "ground_state": {"method": "r²SCAN", "program": "our DFT code", "energy_above_hull_meV_per_atom": 0, "magnetic_order_without_4f_moments": "none"}, "notes_on_the_results": {"notes": ["The field's k-mesh was a little too coarse. So HSE06's response is corrected by two thirds of the change that r²SCAN shows from that mesh to a converged one, since HSE06's electronic permittivity changed by about that share in our tests. Uncorrected, the mean electronic permittivity is 5.36.", "Where the gap without exact exchange is narrow or closed, as it is here, HSE06's electronic permittivity can be far off."]}, "run_times": {"this_property": ["Our DFT code, HSE06 single point (16 atoms, 24 k-points): 2.2 min on 16 vCPUs (Intel Xeon).", "Our DFT code, HSE06 DFPT permittivity and Born charges with their ground state (16 atoms, 24 k-points): 14 min on 32 vCPUs (Intel Xeon).", "Our DFT code, r²SCAN DFPT permittivity and Born charges with their ground state, 2 runs (16 atoms): 75 s (24 k-points) and 5.7 min (80 k-points, 320-point k-mesh for the field's response in a reduced basis) on 16 vCPUs (AMD EPYC).", "Together these used 10 vCPU-hours."]}}